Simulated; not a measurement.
{"formula": "NaGeTaO5", "space_group": "C2/c", "property": "vacancy", "of": {"defect": "O vacancy", "site": ["O", "8f", 0.1957, 0.4391, 0.911], "charge": 0}, "method": {"name": "r²SCAN supercell, relaxed in a fixed cell", "program": "dft", "known_error": "In 25 pure metals the vacancy's energy was 0.3 eV from the measured one on average and up to 1.1 eV off, and O's in twelve oxides 0.8 eV and up to 1.9; no alloy or metallic compound was checked, and of magnetic compounds only two oxides, whose O vacancies were 0.3 and 0.9 eV too high."}, "notes": ["It is in a supercell of 80 atoms that repeats every 10.4 Å.", "In the compound the chemical potential of O is at most its element's, and wherever it is lower, the vacancy costs less by as much.", "Only the neutral defect was calculated, though in a crystal with a gap a charged one may cost less.", "An element's sites are numbered in the order in which the structure lists them.", "The values leave out spin–orbit coupling.", "The remaining notes are on the crystal's structure and ground state.", "In a wide-gap oxide of Ti, V, Nb, Ta, Mo or W, the gap in r²SCAN is typically 0 to 15% below the measured edge of absorption, by our tests."], "structure": {"cell": {"a": 6.851, "b": 8.914, "c": 7.412, "beta": 114.89}, "sites": [["Na", "4e", 0, 0.3264, 0.25], ["Ge", "4e", 0, 0.6823, 0.25], ["Ta", "4a", 0, 0, 0], ["O", "4e", 0, 0.0665, 0.25], ["O", "8f", 0.0976, 0.2058, 0.6118], ["O", "8f", 0.1957, 0.4391, 0.911]], "relaxed_in": "r²SCAN", "starting_structure": "a measured one from the Crystallography Open Database"}, "values": {"formation_energy_with_its_atom_put_in_its_element_eV": 3.96, "the_same_with_no_atom_moved_eV": 5.22, "element_as": "O₂ molecules", "change_of_net_moment_muB": 0.0}, "ground_state": {"method": "r²SCAN", "program": "dft", "energy_above_hull_meV_per_atom": 0, "magnetic_order": "none"}, "notes_on_the_results": {"notes": ["Of the sites that DFT relaxed, the cheapest is O3.", "Relaxing moves the nearest atoms: 1 Ge by 0.40 Å inwards; 1 Ta by 0.14 Å outwards. The only distance that shortens by 0.4 Å or more, to under 3.6 Å, is Ge–O, from 3.84 to 3.42 Å.", "The crystal's gap in r²SCAN is 4.06 eV, and the vacancy leaves 2.0 electrons in it, about 1.1 eV above the valence band.", "A learned potential (PET-OMat) gave DFT its first guesses, and found no other low minimum by pushing the atoms around this vacancy. From the undistorted crystal, DFT reached the same energy. Also relaxed: O2, 0.09 eV higher (its largest move is Ge's 0.37 Å and its highest filled level lies about 1.1 eV above the valence band); O1, 3.06 eV higher (its largest move is O's 0.17 Å and its highest filled level lies about 3.3 eV above the valence band)."]}, "run_times": {"this_property": ["The learned potential PET-OMat, relaxations of a supercell with a vacancy (79 atoms, 3 defect positions): 77 s on 16 vCPUs (AMD EPYC).", "r²SCAN relaxation in a fixed cell, 6 runs (8 k-points): from 38 s (79 atoms, 7 steps) to 87 s (79 atoms, 13 steps) on 16 vCPUs (AMD EPYC), summing to 5.0 min.", "r²SCAN single point, 15 runs (79 atoms): from 18 s (8 k-points) to 61 s (3×3×3 k-mesh) on 16 vCPUs (AMD EPYC), summing to 9.7 min.", "r²SCAN single point, 2 runs (16 atoms): 10 s (40 k-points) and 21 s (135 k-points) on 4 vCPUs (AMD EPYC).", "Together these used 4.3 vCPU-hours.", "Its runs, timed or not, include those on the perfect crystal, but not any shared ones behind its element's energy."]}}